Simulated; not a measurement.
{"formula": "BaAlGeF", "space_group": "P4/nmm", "property": "orbital make-up of the electronic states", "method": {"name": "r²SCAN, with Löwdin's projections of the states", "program": "our DFT code", "known_error": "In our tests on 61 crystals, our DFT code and VASP agreed within 0.05 eV on a centre and 1 point on a share nine times in ten, but another choice of orbitals often changes a share by 10 to 60% of itself, and typically moves a centre by 0.1 eV, or by 0.3 for an early metal's d and 0.7 for a metal's p."}, "notes": ["Our DFT code projects the states on free atoms' orbitals, made orthogonal by Löwdin's method, and our own script averages over energy, so counts and shares are approximate.", "A shell's centre is the mean energy of the middle 80% of its filled states, over all its element's atoms, and its marks are the means around their 10% and 90% points. Its count includes its share of the bonds, so a formally empty shell has one too.", "What a shell has below the lowest energy that is counted, as in the 2s bands of N, O and F, is left out, so its count can be short.", "Energies are from the Fermi level, and states are counted down to −12 eV, or −17 for Ba 5p and Ge 4s. A shell may have gaps between its marks, so its centre is a mean and needn't be a level. Weight in a distant band can pull a mark far out, and the centre too.", "Densities of states are of both spins, and are converged to about 5%, except beside narrow peaks and in dips. Those at the Fermi level are averaged over about 0.1 eV, so beside a steep edge they take in its tail.", "The rest of the states lies in shells that aren't named, such as most elements' outer s, or in no orbital, as between the atoms. Most metals' empty p shells aren't projected on, so their neighbours' counts and shares take in part of that weight.", "The empty d shell of Ba is projected on for the shares, and not for the counts.", "The d shell of Ba is wide enough to take in part of the neighbours' states, so its weight at the Fermi level can be too high.", "These states are calculated without spin–orbit coupling, which would split Ba 5p."], "caution": "The crystal's structure or ground state is in some doubt; see the notes after the results.", "values": {"filled_shells": {"Ba 5p": {"electrons_per_atom": 5.9, "centre_eV": -13.53, "lower_mark_eV": -13.8, "upper_mark_eV": -12.4}, "Al 3p": {"electrons_per_atom": 1.9, "centre_eV": -4.53, "lower_mark_eV": -9.4, "upper_mark_eV": -1.4}, "Ge 4s": {"electrons_per_atom": 1.4, "centre_eV": -7.92, "lower_mark_eV": -10.3, "upper_mark_eV": -3.5}, "Ge 4p": {"electrons_per_atom": 3.4, "centre_eV": -2.27, "lower_mark_eV": -5.2, "upper_mark_eV": -0.6}, "F 2p": {"electrons_per_atom": 5.7, "centre_eV": -6.05, "lower_mark_eV": -6.4, "upper_mark_eV": -5.6}}, "states_at_the_fermi_level_per_eV_per_atom": 0.12, "mean_states_per_eV_per_atom_in_ranges_from_the_fermi_level": {"−1.5 to 0 eV": 0.28, "−0.3 to 0 eV": 0.12, "0 to 0.3 eV": 0.05, "0 to 1.5 eV": 0.072}, "shares_at_the_fermi_level_percent": {"Ge 4p": 61, "Ba 5d": 9, "Al 3p": 7, "F 2p": 1, "Ge 4s": 1, "the rest": 22}, "states_at_the_fermi_level_per_eV_per_atom_of_its_element": {"Ba 5d": 0.043, "Al 3p": 0.031, "Ge 4s": 0.002, "Ge 4p": 0.28, "F 2p": 0.003}}, "structure": {"origin_choice": 2, "cell": {"a": 4.227, "c": 9.894}, "sites": [["Ba", "2c", 0.25, 0.25, 0.3418], ["Al", "2a", 0.75, 0.25, 0], ["Ge", "2c", 0.25, 0.25, 0.8452], ["F", "2b", 0.75, 0.25, 0.5]], "relaxed_in": "r²SCAN", "starting_structure": "a calculated one from the Materials Project"}, "ground_state": {"method": "r²SCAN", "program": "our DFT code", "energy_above_hull_meV_per_atom": 0, "magnetic_order": "none"}, "notes_on_the_results": {"notes": ["Within 1.5 eV of the Fermi level the density of states, per eV and atom and averaged over about 0.1 eV, is highest (0.50) at −0.70 eV. It stays above half of that from −2.88 to −0.58 eV. Within 1.5 eV of the Fermi level it is lowest (0.041) at +0.25 eV.", "The remaining notes are on the crystal's structure and ground state.", "The ground state's bands, in r²SCAN, touch or overlap only slightly, and that functional can close a real gap."]}, "run_times": {"this_property": ["Our DFT code, r²SCAN single point with density of states, 2 runs (8 atoms, 324 k-points, 1,792-point k-mesh for the density of states): 12 s each on 16 vCPUs.", "Of these, the runs added for the analysis of the shells (methods run: r²SCAN) used 3.2 vCPU-minutes.", "Of these, the runs added for the analysis of the Fermi level (methods run: r²SCAN) used 3.2 vCPU-minutes.", "A calculation may also rest on runs that weren't added for it."]}}